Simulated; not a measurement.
{"formula": "IrPdAl4", "space_group": "C2/m", "property": "optical response and colour of a metal", "method": {"name": "r²SCAN", "program": "dft", "known_error": "In our tests on 21 metals, its reflectance near 633 nm missed the measured one by 4 percentage points in the median, but by 19 to 28 in copper, TiN and AuAl₂, and in an earlier test by 38 in VN."}, "notes": ["The spectrum is that of independent particles, without local fields or spin–orbit coupling. The free electrons' damping isn't calculated, but taken as 0.1 eV. The transitions between bands are smeared by 0.1 eV, and their lifetimes, which would smooth peaks and dips, are left out.", "A reflectance is a flat surface's at normal incidence, and the colour is that of its mirror reflection in daylight. They and ε are means over polarisations. The film is free-standing and has that mean ε, and the sunlight is AM1.5G. The sphere is far smaller than the wavelength, and a value for a range is a mean over photon energy.", "The lowest plasmon is taken as the first energy at which ε₁ rises through zero with an ε₂ under 2, or under 5 if that zero is sharp. The strongest peak of energy loss can lie far higher. Over 8 eV ε₁ often grazes zero, so the plasmon can be many eV wide, and another zero could have counted. Its energy hasn't been tested against measurement."], "values": {"unscreened_plasma_energy_of_free_electrons_eV": 4.25, "least_unscreened_plasma_energy_over_polarisations_eV": 3.43, "polarisation_of_plasmon_and_onset": "in the direction in which the crystal conducts best", "lowest_plasmon_eV": 18.24, "interband_onset_eV": null, "reflectance_percent": {"450 nm": 46, "550 nm": 48, "633 nm": 48, "650 nm": 48}, "permittivity_at_633_nm": {"ε1": 10, "ε2": 18}, "interband_ε2": {"0.5 eV": 16, "0.75 eV": 17, "1 eV": 19, "1.25 eV": 16, "1.5 eV": 17, "2 eV": 18, "3 eV": 18, "5 eV": 14}, "colour_CIELAB": {"L*": 75, "a*": -1, "b*": 1, "C*": 1}, "sunlight_absorbed_by_an_opaque_piece_percent": 50, "daylight_through_a_10_nm_film_percent": 24, "width_of_hyperbolic_range_eV": 0.0, "absorption_of_a_small_sphere_in_water_um2_per_um3": {"400 to 700 nm": 10, "700 to 1350 nm": 4.6}, "mean_interband_ε2_from_800_to_2500_nm": 17}, "structure": {"cell": {"a": 8.825, "b": 2.956, "c": 7.224, "beta": 114.11}, "sites": [["Ir", "2a", 0, 0, 0], ["Pd", "2c", 0, 0, 0.5], ["Al", "4i", 0.3367, 0, 0.6726], ["Al", "4i", 0.3383, 0, 0.1649]], "relaxed_in": "r²SCAN", "starting_structure": "a calculated one from the Alexandria database"}, "ground_state": {"method": "r²SCAN", "program": "dft", "energy_above_hull_meV_per_atom": 103, "magnetic_order": "none"}, "notes_on_the_results": {"notes": ["The free electrons' plasma energy is 4.25 eV (5.3 at 12° from c, 3.8 along b and 3.4 at 36° from a). The plasmon is given for light polarised in the direction in which the crystal conducts best. That polarisation's ε₁ first rises through zero at 1.42 eV, but with an ε₂ of 23 that is too damped to count as a plasmon. The lowest zero that is sharp, or has little loss, is the plasmon at 18.24 eV.", "Up to 8 eV, the mean ε₂ of the transitions between bands has local peaks of 21 at 0.9 eV, 19 at 2.3 eV and 19 at 3.1 eV. For light polarised in the direction in which the crystal conducts best, the ε₂ of the transitions between bands is already over 1 at 0.3 eV, the lowest energy that is looked at, so no onset is given. A clear window, in which it stays under 1 just above the plasmon, is looked for only where the plasmon lies under 5 eV.", "At 633 nm, by axis, ε is 0.80 + 20i at 3° from c, 8.8 + 12i along b and 21 + 21i nearly perpendicular to the bc plane. Depending on the polarisation, the reflectance runs from 40 to 53%, a contrast of 13 points.", "The absorption of a small sphere of it in water has no strong, clear peak between 0.5 and 5 eV, but rises to 36 μm² per μm³ by 5 eV. The sphere's plasmon needs ε₁ near −3.5 and a small ε₂.", "From 2.98 eV to 5.23 eV, ε₁ is negative for one polarisation and positive for another, and that is the widest of several such stretches. But to count as hyperbolic it has to be larger in size than ε₂ in both, and no such range is 0.05 eV wide. Within that stretch it comes nearest at 3.52 eV, where ε is −4.8 + 13i at 14° from c and 6.4 + 11i along b."]}, "run_times": {"this_property": ["r²SCAN single point with independent-particle optics (6 atoms, 735 k-points, 62 bands, k·p interpolation between the k-points): 2.0 min on 4 vCPUs (Intel Xeon)."]}}